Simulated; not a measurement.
{"formula": "RuTe2", "space_group": "Pnnm", "property": "doping limits", "method": {"name": "r²SCAN supercells of the charged native defects, at one k-point, corrected for their size, and set against HSE06's band edges", "program": "VASP 6.6.1, with our DFT code for the band edges and the permittivity, and pydefect 0.10.1 for the correction", "known_error": "Where two crystals' limits differed by 0.75 eV or more, the one with the lower value had reached the higher measured carrier density in 26 of 26 p-type pairs, mostly against three oxides, and 36 of 47 n-type ones, and in wide gaps the limits can be too hopeful by 0.7 eV or more."}, "notes": ["A limit is the Fermi level at which the first of these native defects costs nothing, and says nothing of whether a dopant dissolves or is shallow."], "caution": "The crystal's structure or ground state is in some doubt; see the notes after the results.", "values": {"host_band_gap_eV": 1.08, "p_type_limit_above_valence_band_eV": -0.94, "n_type_limit_below_conduction_band_eV": -0.44, "growth_for_these_limits": "the best for each doping"}, "structure": {"cell": {"a": 5.334, "b": 6.441, "c": 4.039}, "sites": [["Ru", "2a", 0, 0, 0], ["Te", "4g", 0.2196, 0.3671, 0]], "relaxed_in": "r²SCAN", "starting_structure": "a measured one from the Crystallography Open Database"}, "ground_state": {"method": "r²SCAN", "program": "our DFT code", "energy_above_hull_meV_per_atom": 0, "magnetic_order": "none"}, "notes_on_the_results": {"notes": ["The limits are from vacancies of Ru and Te; the vacancy of a whole Te₂ group; interstitial Ru and Te; the antisites Ru on Te and Te on Ru. Net charges are in brackets, with any spin. The elements' usual charges are no guide here, so each is taken with its electrons paired at growing charges of both signs, up to one that is too great for it, and beyond 4 only as far as its ions' full charges lead. Unpaired electrons are tried where one of those states has a level for them. A listed state needn't be the defect's stable one anywhere in the gap, and at a high charge may include carriers that the host traps beside it. A defect that rebuilds its bonds in a way that wasn't calculated may cost less, which would make a limit too hopeful. No group was calculated as an interstitial. The supercell has 48 atoms, and its images lie 10.7 Å apart. There, at one mean-value k-point, away from Γ, VASP relaxed 101 defect structures with PBEsol, and then, with r²SCAN, each defect's best at each charge that it held. A relaxation stops, often at its first step in the second functional, once it is predicted to gain under 4 meV more in the first or 8 meV in the second, and that gain is counted. One that runs out of steps may have up to 50 meV left. The size correction (after Kumagai and Oba) uses a static permittivity of 19 to 28 by axis.", "Aligned by the mean electrostatic potential, HSE06's valence-band top lies 0.29 eV below r²SCAN's, and its conduction-band bottom 0.26 eV above r²SCAN's, whose gap is 0.53 eV with the supercell's settings. These values leave out spin–orbit coupling, which narrows the ground state's gap by 0.06 eV. The chemical potentials are bounded by the crystal's competing phases, calculated in our DFT code with r²SCAN at 0 K. Any lower form of its own formula is ignored.", "p-type limit: −0.94 eV, counted from the valence-band top into the gap, and so inside the band. Only with the Fermi level there would interstitial Ru (4+) and Te on Ru (4+) cost nothing. This is in the growth that favours p-type doping most, with chemical potentials, counted from the elements at 0 K, of −0.53 eV for Ru and −0.33 eV for Te.", "In that growth, with the Fermi level at the valence-band top, the formation energies, in the order in which the donors would pin it, are 3.76 eV for interstitial Ru (4+), 3.76 eV for Te on Ru (4+), 3.19 eV for interstitial Ru (3+, spin 1/2), 3.33 eV for Te on Ru (3+, spin 1/2), 2.22 eV for the Ru vacancy (2+), 2.82 eV for interstitial Ru (2+), 5.80 eV for Ru on Te (4+), 3.07 eV for Te on Ru (2+), 6.42 eV for interstitial Te (4+), 3.85 eV for Ru on Te (2+), 5.81 eV for interstitial Te (3+, spin 1/2), 1.94 eV for the Ru vacancy (+, spin 1/2), 4.23 eV for the Te vacancy (2+), 5.31 eV for interstitial Te (2+), 2.93 eV for interstitial Ru (+, spin 1/2), 3.58 eV for Ru on Te (+, spin 1/2), 3.76 eV for the Te vacancy (+, spin 1/2) and 5.66 eV for interstitial Te (+, spin 1/2). Where a defect costs more at a greater charge, by these energies it never takes that charge with the Fermi level in the gap. Interstitial Ru (4+) has 5 Te at 2.50 to 2.75 Å and 2 Ru at 2.74 to 2.81 Å.", "n-type limit: −0.44 eV, counted from the conduction-band bottom into the gap, and so inside the band. Only with the Fermi level there would the Ru vacancy (2−) cost nothing. This is in the growth that favours n-type doping most, with chemical potentials, counted from the elements at 0 K, of 0.00 eV for Ru and −0.60 eV for Te, in equilibrium with elemental Ru.", "In that growth, with the Fermi level at the conduction-band bottom, the formation energies, in the order in which the acceptors would pin it, are 0.89 eV for the Ru vacancy (2−), 2.96 eV for the Te vacancy (5−, spin 1/2), 2.43 eV for the Te vacancy (4−), 2.41 eV for the Te vacancy (3−, spin 1/2), 3.82 eV for interstitial Ru (4−), 5.11 eV for the Te₂ vacancy (5−, spin 3/2), 2.07 eV for the Te vacancy (2−), 2.09 eV for Ru on Te (2−), 3.33 eV for interstitial Ru (3−, spin 1/2), 2.49 eV for interstitial Ru (2−), 4.99 eV for the Te₂ vacancy (4−, spin 1), 1.51 eV for the Ru vacancy (−, spin 1/2), 4.88 eV for the Te₂ vacancy (3−, spin 3/2), 2.23 eV for Ru on Te (−, spin 1/2), 4.65 eV for the Te₂ vacancy (2−, spin 1), 2.35 eV for interstitial Ru (−, spin 1/2), 2.47 eV for the Te vacancy (−, spin 1/2), 5.94 eV for Te on Ru (2−), 7.18 eV for interstitial Te (2−), 4.72 eV for the Te₂ vacancy (−, spin 1/2), 5.67 eV for Te on Ru (−, spin 1/2) and 7.01 eV for interstitial Te (−, spin 1/2). Where a defect costs more at a greater charge, by these energies it never takes that charge with the Fermi level in the gap. Around the Ru vacancy (2−), its 6 nearest Te (at first 2.65 Å away) move by under 0.05 Å on average.", "The Ru vacancy (4+), the Ru vacancy (3+), the Te vacancy (4+), the Te vacancy (3+), the Te₂ vacancy (2+), the Te₂ vacancy (+) and Ru on Te (3+) are left out, since each doesn't hold that charge here, and takes electrons from the valence band or from distant atoms. The Ru vacancy (4−), the Ru vacancy (3−), interstitial Te (4−), interstitial Te (3−), Ru on Te (4−), Ru on Te (3−), Te on Ru (4−) and Te on Ru (3−) are left out, since each doesn't hold that charge here, and gives electrons to the conduction band or to distant atoms. Whether a defect holds a charge was tested only in PBEsol or r²SCAN, so a state that is left out might be held with the Fermi level between r²SCAN's band edge and HSE06's. Both limits lie beyond r²SCAN's own band edges, so such a state could pin the Fermi level sooner. A hole or an electron in a wide orbital that is made of a band's own states is taken to move with that band's edge from r²SCAN to HSE06. The formation energies above include that change, which is 0.58 eV for the Ru vacancy (2+), 0.29 eV for the Ru vacancy (+, spin 1/2), 0.58 eV for the Te vacancy (2+), 0.29 eV for the Te vacancy (+, spin 1/2), 0.58 eV for interstitial Ru (4+), 0.29 eV for interstitial Ru (3+, spin 1/2), 0.58 eV for interstitial Te (4+), 0.29 eV for interstitial Te (3+, spin 1/2), 1.16 eV for Ru on Te (4+), 0.58 eV for Te on Ru (4+), 0.29 eV for Te on Ru (3+, spin 1/2), 0.52 eV for the Te vacancy (4−), 0.52 eV for the Te vacancy (3−, spin 1/2), 0.78 eV for the Te vacancy (5−, spin 1/2), 0.26 eV for the Te₂ vacancy (2−, spin 1), 0.78 eV for the Te₂ vacancy (4−, spin 1), 0.52 eV for the Te₂ vacancy (3−, spin 3/2), 0.78 eV for the Te₂ vacancy (5−, spin 3/2), 0.52 eV for interstitial Ru (2−), 1.04 eV for interstitial Ru (4−), 0.26 eV for interstitial Ru (−, spin 1/2), 0.78 eV for interstitial Ru (3−, spin 1/2), 1.04 eV for interstitial Te (2−), 0.78 eV for interstitial Te (−, spin 1/2), 0.52 eV for Te on Ru (2−) and 0.26 eV for Te on Ru (−, spin 1/2). Far inside a band, a charge state that wasn't calculated can form first. So may one that the defect doesn't hold at the band's edge. Such a limit can therefore be too hopeful, by up to about 1 eV.", "The remaining notes are on the crystal's structure and ground state.", "Without spin–orbit coupling, a narrow gap in r²SCAN of a compound of Sb, Te, Hg or Tl can be too wide as well as too narrow."]}, "run_times": {"this_property": ["Our DFT code, r²SCAN single point (6 atoms, 72 k-points): 5 s on 4 vCPUs (Intel Xeon 6975P-C).", "Our DFT code, HSE06 single point with band energies (6 atoms, 128 k-points, bands at 5 k-points): 91 s on 16 vCPUs (AMD EPYC).", "Our DFT code, r²SCAN single point with band energies (6 atoms, 180 k-points, bands at 4 k-points): 10 s on 4 vCPUs (Intel Xeon Platinum 8488C).", "Our DFT code, r²SCAN DFPT Γ-point phonons, permittivity and Born charges with their ground state (6 atoms, 160 k-points, further k-points of its own for the field's response): 82 s on 4 vCPUs (AMD EPYC 9R45).", "pydefect, finite-size charge corrections, 149 runs: 2 to 3 s each on 4 vCPUs (AMD EPYC), summing to 5.9 min.", "Its runs, timed or not, include those on the perfect crystal, and any on an element, but not those behind its hull of competing phases."]}}